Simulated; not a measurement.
{"formula": "Mo2Mn3Fe", "space_group": "P6_3/mmc", "property": "electric field gradients and quadrupole couplings", "method": {"name": "r²SCAN", "program": "dft", "known_error": "In our tests on 74 crystals, none a known magnet or with a U, 83 quadrupole couplings lay typically 10% from the measured ones, but small ones can be far off, and in four salts with nearly degenerate d orbitals Fe's Mössbauer splittings were mostly 1.6 to 3 times too large."}, "notes": ["The gradients are for atoms at rest. Vzz is the tensor's principal value of largest size. A coupling is the size of eQVzz/h, for the isotope's tabulated quadrupole moment Q (Stone, IAEA, INDC(NDS)-0833, 2021).", "The remaining notes are on the crystal's structure and ground state.", "r²SCAN puts the magnetic metals Cr, Fe and Co too low in energy beside many of their compounds, so one that has been made can seem unstable, most of all where that element is among its competing phases.", "r²SCAN can give a metal moments that are too large, or that the real one lacks, and can choose the wrong order."], "caution": "Some of these results are doubtful; see the notes after them.", "values": {"sites": {"Mo": {"Vzz_1e21_V_per_m2": -3.23, "asymmetry": 0.15, "isotope": "95Mo", "quadrupole_coupling_size_MHz": 1.72, "highest_NQR_line_MHz": 0.512}, "Mn": {"Vzz_1e21_V_per_m2": -2.14, "asymmetry": 0.08, "isotope": "55Mn", "quadrupole_coupling_size_MHz": 17.0, "highest_NQR_line_MHz": 5.11}, "Fe": {"Vzz_1e21_V_per_m2": -3.85, "asymmetry": 0.27}}}, "structure": {"cell": {"a": 4.777, "c": 7.826}, "sites": [["Mo", "4f", "1/3", "2/3", 0.0652], ["Mn", "6h", 0.8296, 0.6592, 0.25], ["Fe", "2a", 0, 0, 0]], "relaxed_in": "r²SCAN", "starting_structure": "a calculated one from the Open Quantum Materials Database"}, "ground_state": {"method": "r²SCAN", "program": "dft", "energy_above_hull_meV_per_atom": 144, "magnetic_order": "ferrimagnetic"}, "notes_on_the_results": {"notes": ["Among the atoms of Mn, Vzz lies along 3 different directions.", "By Löwdin's projections, Mn's d orbitals hold 5.79 electrons, and dxy + dx²−y² − (dxz + dyz)/2 − dz² is −0.05, with z along the axis of Vzz. These counts move charge from anions to cations, so they compare only between sites with like neighbours, and to about 0.03 electron. A positive imbalance makes Vzz more positive, but uneven p orbitals, which aren't counted, often outweigh it.", "At Mo and Fe, a coarser mesh of k-points may change the gradient by up to a quarter, or by 0.04 × 10²¹ V/m² where it is small.", "The gradients are those of the magnetic state, whose order, uneven filling of the orbitals or slight distortion can give a site a gradient or an asymmetry that the structure's symmetry forbids. Where it makes a site's atoms differ, the largest is given. Vzz runs from −2.14 to −2.02 at Mn. An NQR line leaves out the hyperfine field of that order, which would split it.", "The remaining notes are on the crystal's structure and ground state.", "A non-collinear magnetic order, of which none was calculated, is likely to be lower.", "In its magnetic order, a distortion strains the crystal by up to 1.3% and shifts atoms by up to 0.02 Å, which is averaged out in the structure that is given."]}, "run_times": {"this_property": ["r²SCAN single point with electric field gradients, 2 runs (12 atoms, spin-polarised): 54 s (576 k-points) and 97 s (1,200 k-points) on 16 vCPUs (AMD EPYC).", "r²SCAN single point (12 atoms, 576 k-points, spin-polarised): 76 s on 16 vCPUs (AMD EPYC).", "Together these used 61 vCPU-minutes."]}}